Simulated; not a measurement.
{"series": "Core levels after adsorption of Zr(NMe2)4 on monoclinic HfO₂(-111)", "what_changes": "how the surface is ended", "about": "These values are gathered from the members' own records, and the series may have further members that aren't given here. A pair of members is compared in the methods that have both. The methods disagree on it if two put it in opposite orders, each by more than any stated margin, and it's otherwise too close to tell if one is within that margin. Signs are counted likewise. A percentage is null where the mean size is within the margin. Agreement between methods doesn't show that they're right.", "quantities": [{"quantity": "Zr 3d5/2 binding energy from the clean face's vacuum level, in eV", "methods_and_checks": ["Plane-wave PAW DFT in VASP 6.6.1, as the difference of total energies with and without a core hole, corrected on a surface for the hole's periodic images. Each functional takes the same structure, which r²SCAN+rVV10 in our DFT code relaxed, mostly from a learned potential's proposal. Each element's binding energies are tied to one measured line, so the functionals' agreement on their size shows little, and it's their changes between members that test them. The runs have a frozen core, and on our test molecules r²SCAN's 2p shifts of Al, Si, P and S were on average 6 to 7% larger than all-electron PySCF's, by up to 0.6 eV, and some metals' were off by as large a share or more. A small shift whose initial- and final-state parts nearly cancel can be off by a larger one. A member with unlike atoms of an element gives the sort that its note names. Unless the quantity names an element, that atom can be of another element from one member to the next, as the one that binds comes first. Outside metals each face has its own zero, its vacuum level, so a change of binding energy between faces includes that of their potentials, and spectra wouldn't show it as it stands. Members can differ in their site and coverage, and their own records have the known errors."], "members": [{"member": "bare monoclinic HfO₂(-111)", "note": "3d5/2 of Zr in Zr(NMe2)4, bonded to 4 N, and to 2 O of the surface; its sort is unchecked against measurements", "r²SCAN": 185.79, "HSE06": 185.77, "PBEsol": 185.49}, {"member": "fluorinated monoclinic HfO₂(-111), with 18.3 F per nm²", "note": "3d5/2 of Zr in Zr(NMe2)4, bonded to 4 N, and to 2 F of the surface; its sort is unchecked against measurements", "r²SCAN": 187.8, "HSE06": 187.88, "PBEsol": 187.4}, {"member": "hydroxylated monoclinic HfO₂(-111), with 2.3 terminal OH and 2.3 bridging OH per nm²", "note": "3d5/2 of Zr in Zr(NMe2)4, bonded to 4 N, and to 2 O of the surface; its sort is unchecked against measurements", "r²SCAN": 186.05, "HSE06": 186.07, "PBEsol": 185.7}], "agreement": {"margin": 0.1, "all methods": {"on_each_member's_sign": {"agree": 3, "disagree": 0}, "on_each_pair's_order": {"agree": 3, "disagree": 0}}, "HSE06 against r²SCAN": {"on_each_member's_sign": {"agree": 3, "disagree": 0}, "on_each_pair's_order": {"agree": 3, "disagree": 0}, "mean_difference": 0.0267, "mean_absolute_difference_as_percent_of_the_mean_size": 0.0, "mean_absolute_difference_in_changes_between_members_as_percent_of_their_mean_size": 5.0}, "PBEsol against r²SCAN": {"on_each_member's_sign": {"agree": 3, "disagree": 0}, "on_each_pair's_order": {"agree": 3, "disagree": 0}, "mean_difference": -0.35, "mean_absolute_difference_as_percent_of_the_mean_size": 0.2, "mean_absolute_difference_in_changes_between_members_as_percent_of_their_mean_size": 5.0}}}, {"quantity": "shift from free Zr(NMe2)4's Zr bonded to 4 N, in eV", "methods_and_checks": ["Plane-wave PAW DFT in VASP 6.6.1, as the difference of total energies with and without a core hole, corrected on a surface for the hole's periodic images. Each functional takes the same structure, which r²SCAN+rVV10 in our DFT code relaxed, mostly from a learned potential's proposal. Each element's binding energies are tied to one measured line, so the functionals' agreement on their size shows little, and it's their changes between members that test them. The runs have a frozen core, and on our test molecules r²SCAN's 2p shifts of Al, Si, P and S were on average 6 to 7% larger than all-electron PySCF's, by up to 0.6 eV, and some metals' were off by as large a share or more. A small shift whose initial- and final-state parts nearly cancel can be off by a larger one. A member with unlike atoms of an element gives the sort that its note names. Unless the quantity names an element, that atom can be of another element from one member to the next, as the one that binds comes first. Outside metals each face has its own zero, its vacuum level, so a change of binding energy between faces includes that of their potentials, and spectra wouldn't show it as it stands. Members can differ in their site and coverage, and their own records have the known errors."], "members": [{"member": "bare monoclinic HfO₂(-111)", "note": "3d5/2 of Zr in Zr(NMe2)4, bonded to 4 N, and to 2 O of the surface; counted from free Zr(NMe2)4's Zr bonded to 4 N; its sort is unchecked against measurements", "r²SCAN": 0.57, "HSE06": 0.55, "PBEsol": 0.56}, {"member": "fluorinated monoclinic HfO₂(-111), with 18.3 F per nm²", "note": "3d5/2 of Zr in Zr(NMe2)4, bonded to 4 N, and to 2 F of the surface; counted from free Zr(NMe2)4's Zr bonded to 4 N; its sort is unchecked against measurements", "r²SCAN": 2.58, "HSE06": 2.66, "PBEsol": 2.47}, {"member": "hydroxylated monoclinic HfO₂(-111), with 2.3 terminal OH and 2.3 bridging OH per nm²", "note": "3d5/2 of Zr in Zr(NMe2)4, bonded to 4 N, and to 2 O of the surface; counted from free Zr(NMe2)4's Zr bonded to 4 N; its sort is unchecked against measurements", "r²SCAN": 0.83, "HSE06": 0.85, "PBEsol": 0.77}], "agreement": {"margin": 0.1, "all methods": {"on_each_member's_sign": {"agree": 3, "disagree": 0}, "on_each_pair's_order": {"agree": 3, "disagree": 0}}, "HSE06 against r²SCAN": {"on_each_member's_sign": {"agree": 3, "disagree": 0}, "on_each_pair's_order": {"agree": 3, "disagree": 0}, "mean_difference": 0.0267, "mean_absolute_difference_as_percent_of_the_mean_size": 3.0, "mean_absolute_difference_in_changes_between_members_as_percent_of_their_mean_size": 5.0}, "PBEsol against r²SCAN": {"on_each_member's_sign": {"agree": 3, "disagree": 0}, "on_each_pair's_order": {"agree": 3, "disagree": 0}, "mean_difference": -0.06, "mean_absolute_difference_as_percent_of_the_mean_size": 4.5, "mean_absolute_difference_in_changes_between_members_as_percent_of_their_mean_size": 5.0}}}, {"quantity": "N 1s binding energy from the clean face's vacuum level, in eV", "methods_and_checks": ["Plane-wave PAW DFT in VASP 6.6.1, as the difference of total energies with and without a core hole, corrected on a surface for the hole's periodic images. Each functional takes the same structure, which r²SCAN+rVV10 in our DFT code relaxed, mostly from a learned potential's proposal. Each element's binding energies are tied to one measured line, so the functionals' agreement on their size shows little, and it's their changes between members that test them. The runs have a frozen core, and on our test molecules r²SCAN's 2p shifts of Al, Si, P and S were on average 6 to 7% larger than all-electron PySCF's, by up to 0.6 eV, and some metals' were off by as large a share or more. A small shift whose initial- and final-state parts nearly cancel can be off by a larger one. A member with unlike atoms of an element gives the sort that its note names. Unless the quantity names an element, that atom can be of another element from one member to the next, as the one that binds comes first. Outside metals each face has its own zero, its vacuum level, so a change of binding energy between faces includes that of their potentials, and spectra wouldn't show it as it stands. Members can differ in their site and coverage, and their own records have the known errors."], "members": [{"member": "bare monoclinic HfO₂(-111)", "note": "1s of N in Zr(NMe2)4, bonded to 2 C and Zr, and to Hf of the surface; its sort is unchecked against measurements", "r²SCAN": 402.82, "HSE06": 402.89, "PBEsol": 402.99}, {"member": "fluorinated monoclinic HfO₂(-111), with 18.3 F per nm²", "note": "1s of N in Zr(NMe2)4, bonded to 2 C and Zr, and to Hf of the surface; its sort is unchecked against measurements", "r²SCAN": 404.87, "HSE06": 405.05, "PBEsol": 404.96}, {"member": "hydroxylated monoclinic HfO₂(-111), with 2.3 terminal OH and 2.3 bridging OH per nm²", "note": "1s of N in Zr(NMe2)4, bonded to 2 C and Zr, and to Hf of the surface; its sort is unchecked against measurements", "r²SCAN": 402.75, "HSE06": 402.84, "PBEsol": 402.93}], "agreement": {"margin": 0.1, "all methods": {"on_each_member's_sign": {"agree": 3, "disagree": 0}, "on_each_pair's_order": {"agree": 2, "disagree": 0, "too_close_to_tell": 1}}, "HSE06 against r²SCAN": {"on_each_member's_sign": {"agree": 3, "disagree": 0}, "on_each_pair's_order": {"agree": 2, "disagree": 0, "too_close_to_tell": 1}, "mean_difference": 0.113, "mean_absolute_difference_as_percent_of_the_mean_size": 0.0, "mean_absolute_difference_in_changes_between_members_as_percent_of_their_mean_size": 5.2}, "PBEsol against r²SCAN": {"on_each_member's_sign": {"agree": 3, "disagree": 0}, "on_each_pair's_order": {"agree": 2, "disagree": 0, "too_close_to_tell": 1}, "mean_difference": 0.147, "mean_absolute_difference_as_percent_of_the_mean_size": 0.0, "mean_absolute_difference_in_changes_between_members_as_percent_of_their_mean_size": 4.2}}}, {"quantity": "shift from free Zr(NMe2)4's N bonded to 2 C and Zr, in eV", "methods_and_checks": ["Plane-wave PAW DFT in VASP 6.6.1, as the difference of total energies with and without a core hole, corrected on a surface for the hole's periodic images. Each functional takes the same structure, which r²SCAN+rVV10 in our DFT code relaxed, mostly from a learned potential's proposal. Each element's binding energies are tied to one measured line, so the functionals' agreement on their size shows little, and it's their changes between members that test them. The runs have a frozen core, and on our test molecules r²SCAN's 2p shifts of Al, Si, P and S were on average 6 to 7% larger than all-electron PySCF's, by up to 0.6 eV, and some metals' were off by as large a share or more. A small shift whose initial- and final-state parts nearly cancel can be off by a larger one. A member with unlike atoms of an element gives the sort that its note names. Unless the quantity names an element, that atom can be of another element from one member to the next, as the one that binds comes first. Outside metals each face has its own zero, its vacuum level, so a change of binding energy between faces includes that of their potentials, and spectra wouldn't show it as it stands. Members can differ in their site and coverage, and their own records have the known errors."], "members": [{"member": "bare monoclinic HfO₂(-111)", "note": "1s of N in Zr(NMe2)4, bonded to 2 C and Zr, and to Hf of the surface; counted from free Zr(NMe2)4's N bonded to 2 C and Zr; its sort is unchecked against measurements", "r²SCAN": -0.03, "HSE06": 0.01, "PBEsol": -0.03}, {"member": "fluorinated monoclinic HfO₂(-111), with 18.3 F per nm²", "note": "1s of N in Zr(NMe2)4, bonded to 2 C and Zr, and to Hf of the surface; counted from free Zr(NMe2)4's N bonded to 2 C and Zr; its sort is unchecked against measurements", "r²SCAN": 2.02, "HSE06": 2.17, "PBEsol": 1.94}, {"member": "hydroxylated monoclinic HfO₂(-111), with 2.3 terminal OH and 2.3 bridging OH per nm²", "note": "1s of N in Zr(NMe2)4, bonded to 2 C and Zr, and to Hf of the surface; counted from free Zr(NMe2)4's N bonded to 2 C and Zr; its sort is unchecked against measurements", "r²SCAN": -0.09, "HSE06": -0.04, "PBEsol": -0.09}], "agreement": {"margin": 0.1, "all methods": {"on_each_member's_sign": {"agree": 1, "disagree": 0, "too_close_to_tell": 2}, "on_each_pair's_order": {"agree": 2, "disagree": 0, "too_close_to_tell": 1}}, "HSE06 against r²SCAN": {"on_each_member's_sign": {"agree": 1, "disagree": 0, "too_close_to_tell": 2}, "on_each_pair's_order": {"agree": 2, "disagree": 0, "too_close_to_tell": 1}, "mean_difference": 0.08, "mean_absolute_difference_as_percent_of_the_mean_size": 11.2, "mean_absolute_difference_in_changes_between_members_as_percent_of_their_mean_size": 5.2}, "PBEsol against r²SCAN": {"on_each_member's_sign": {"agree": 1, "disagree": 0, "too_close_to_tell": 2}, "on_each_pair's_order": {"agree": 2, "disagree": 0, "too_close_to_tell": 1}, "mean_difference": -0.0267, "mean_absolute_difference_as_percent_of_the_mean_size": 3.7, "mean_absolute_difference_in_changes_between_members_as_percent_of_their_mean_size": 3.8}}}, {"quantity": "C 1s binding energy from the clean face's vacuum level, in eV", "methods_and_checks": ["Plane-wave PAW DFT in VASP 6.6.1, as the difference of total energies with and without a core hole, corrected on a surface for the hole's periodic images. Each functional takes the same structure, which r²SCAN+rVV10 in our DFT code relaxed, mostly from a learned potential's proposal. Each element's binding energies are tied to one measured line, so the functionals' agreement on their size shows little, and it's their changes between members that test them. The runs have a frozen core, and on our test molecules r²SCAN's 2p shifts of Al, Si, P and S were on average 6 to 7% larger than all-electron PySCF's, by up to 0.6 eV, and some metals' were off by as large a share or more. A small shift whose initial- and final-state parts nearly cancel can be off by a larger one. A member with unlike atoms of an element gives the sort that its note names. Unless the quantity names an element, that atom can be of another element from one member to the next, as the one that binds comes first. Outside metals each face has its own zero, its vacuum level, so a change of binding energy between faces includes that of their potentials, and spectra wouldn't show it as it stands. Members can differ in their site and coverage, and their own records have the known errors."], "members": [{"member": "bare monoclinic HfO₂(-111)", "note": "1s of C in Zr(NMe2)4, bonded to 3 H and N; the mean of 7 at 290.59 and 1 at 290.86 in r²SCAN; its sort is unchecked against measurements", "r²SCAN": 290.63, "HSE06": 290.63, "PBEsol": 290.62}, {"member": "fluorinated monoclinic HfO₂(-111), with 18.3 F per nm²", "note": "1s of C in Zr(NMe2)4, bonded to 3 H and N; its sort is unchecked against measurements", "r²SCAN": 292.26, "HSE06": 292.32, "PBEsol": 292.18}, {"member": "hydroxylated monoclinic HfO₂(-111), with 2.3 terminal OH and 2.3 bridging OH per nm²", "note": "1s of C in Zr(NMe2)4, bonded to 3 H and N; its sort is unchecked against measurements", "r²SCAN": 290.08, "HSE06": 290.12, "PBEsol": 290.04}], "agreement": {"margin": 0.1, "all methods": {"on_each_member's_sign": {"agree": 3, "disagree": 0}, "on_each_pair's_order": {"agree": 3, "disagree": 0}}, "HSE06 against r²SCAN": {"on_each_member's_sign": {"agree": 3, "disagree": 0}, "on_each_pair's_order": {"agree": 3, "disagree": 0}, "mean_difference": 0.0333, "mean_absolute_difference_as_percent_of_the_mean_size": 0.0, "mean_absolute_difference_in_changes_between_members_as_percent_of_their_mean_size": 2.8}, "PBEsol against r²SCAN": {"on_each_member's_sign": {"agree": 3, "disagree": 0}, "on_each_pair's_order": {"agree": 3, "disagree": 0}, "mean_difference": -0.0433, "mean_absolute_difference_as_percent_of_the_mean_size": 0.0, "mean_absolute_difference_in_changes_between_members_as_percent_of_their_mean_size": 3.2}}}, {"quantity": "shift from free Zr(NMe2)4's C bonded to 3 H and N, in eV", "methods_and_checks": ["Plane-wave PAW DFT in VASP 6.6.1, as the difference of total energies with and without a core hole, corrected on a surface for the hole's periodic images. Each functional takes the same structure, which r²SCAN+rVV10 in our DFT code relaxed, mostly from a learned potential's proposal. Each element's binding energies are tied to one measured line, so the functionals' agreement on their size shows little, and it's their changes between members that test them. The runs have a frozen core, and on our test molecules r²SCAN's 2p shifts of Al, Si, P and S were on average 6 to 7% larger than all-electron PySCF's, by up to 0.6 eV, and some metals' were off by as large a share or more. A small shift whose initial- and final-state parts nearly cancel can be off by a larger one. A member with unlike atoms of an element gives the sort that its note names. Unless the quantity names an element, that atom can be of another element from one member to the next, as the one that binds comes first. Outside metals each face has its own zero, its vacuum level, so a change of binding energy between faces includes that of their potentials, and spectra wouldn't show it as it stands. Members can differ in their site and coverage, and their own records have the known errors."], "members": [{"member": "bare monoclinic HfO₂(-111)", "note": "1s of C in Zr(NMe2)4, bonded to 3 H and N; the mean of 7 at -0.30 and 1 at -0.03 in r²SCAN; counted from free Zr(NMe2)4's C bonded to 3 H and N (the mean of 8 such atoms, at 290.89 eV in r²SCAN, which lie from 290.81 to 290.98); its sort is unchecked against measurements", "r²SCAN": -0.27, "HSE06": -0.29, "PBEsol": -0.25}, {"member": "fluorinated monoclinic HfO₂(-111), with 18.3 F per nm²", "note": "1s of C in Zr(NMe2)4, bonded to 3 H and N; counted from free Zr(NMe2)4's C bonded to 3 H and N (the mean of 8 such atoms, at 290.89 eV in r²SCAN, which lie from 290.81 to 290.98); its sort is unchecked against measurements", "r²SCAN": 1.37, "HSE06": 1.4, "PBEsol": 1.32}, {"member": "hydroxylated monoclinic HfO₂(-111), with 2.3 terminal OH and 2.3 bridging OH per nm²", "note": "1s of C in Zr(NMe2)4, bonded to 3 H and N; counted from free Zr(NMe2)4's C bonded to 3 H and N (the mean of 8 such atoms, at 290.89 eV in r²SCAN, which lie from 290.81 to 290.98); its sort is unchecked against measurements", "r²SCAN": -0.81, "HSE06": -0.8, "PBEsol": -0.83}], "agreement": {"margin": 0.1, "all methods": {"on_each_member's_sign": {"agree": 3, "disagree": 0}, "on_each_pair's_order": {"agree": 3, "disagree": 0}}, "HSE06 against r²SCAN": {"on_each_member's_sign": {"agree": 3, "disagree": 0}, "on_each_pair's_order": {"agree": 3, "disagree": 0}, "mean_difference": 0.00667, "mean_absolute_difference_as_percent_of_the_mean_size": 2.4, "mean_absolute_difference_in_changes_between_members_as_percent_of_their_mean_size": 2.3}, "PBEsol against r²SCAN": {"on_each_member's_sign": {"agree": 3, "disagree": 0}, "on_each_pair's_order": {"agree": 3, "disagree": 0}, "mean_difference": -0.0167, "mean_absolute_difference_as_percent_of_the_mean_size": 3.7, "mean_absolute_difference_in_changes_between_members_as_percent_of_their_mean_size": 3.2}}}, {"quantity": "shift from the substrate's own line, of a surface atom that the species has changed, in eV", "methods_and_checks": ["Plane-wave PAW DFT in VASP 6.6.1, as the difference of total energies with and without a core hole, corrected on a surface for the hole's periodic images. Each functional takes the same structure, which r²SCAN+rVV10 in our DFT code relaxed, mostly from a learned potential's proposal. Each element's binding energies are tied to one measured line, so the functionals' agreement on their size shows little, and it's their changes between members that test them. The runs have a frozen core, and on our test molecules r²SCAN's 2p shifts of Al, Si, P and S were on average 6 to 7% larger than all-electron PySCF's, by up to 0.6 eV, and some metals' were off by as large a share or more. A small shift whose initial- and final-state parts nearly cancel can be off by a larger one. A member with unlike atoms of an element gives the sort that its note names. Unless the quantity names an element, that atom can be of another element from one member to the next, as the one that binds comes first. Outside metals each face has its own zero, its vacuum level, so a change of binding energy between faces includes that of their potentials, and spectra wouldn't show it as it stands. Members can differ in their site and coverage, and their own records have the known errors."], "members": [{"member": "bare monoclinic HfO₂(-111)", "note": "4f7/2 of surface Hf bonded to 6 O, and to N of the species; its sort is unchecked against measurements", "r²SCAN": -0.22, "HSE06": -0.21, "PBEsol": -0.22}, {"member": "fluorinated monoclinic HfO₂(-111), with 18.3 F per nm²", "note": "4f7/2 of surface Hf bonded to 5 F and 2 O, and to N of the species; its sort is unchecked against measurements", "r²SCAN": 1.3, "HSE06": 1.36, "PBEsol": 1.25}, {"member": "hydroxylated monoclinic HfO₂(-111), with 2.3 terminal OH and 2.3 bridging OH per nm²", "note": "4f7/2 of surface Hf bonded to 6 O, and to N of the species; its sort is unchecked against measurements", "r²SCAN": -0.06, "HSE06": -0.04, "PBEsol": -0.07}], "agreement": {"margin": 0.1, "all methods": {"on_each_member's_sign": {"agree": 2, "disagree": 0, "too_close_to_tell": 1}, "on_each_pair's_order": {"agree": 3, "disagree": 0}}, "HSE06 against r²SCAN": {"on_each_member's_sign": {"agree": 2, "disagree": 0, "too_close_to_tell": 1}, "on_each_pair's_order": {"agree": 3, "disagree": 0}, "mean_difference": 0.03, "mean_absolute_difference_as_percent_of_the_mean_size": 5.7, "mean_absolute_difference_in_changes_between_members_as_percent_of_their_mean_size": 3.3}, "PBEsol against r²SCAN": {"on_each_member's_sign": {"agree": 2, "disagree": 0, "too_close_to_tell": 1}, "on_each_pair's_order": {"agree": 3, "disagree": 0}, "mean_difference": -0.02, "mean_absolute_difference_as_percent_of_the_mean_size": 3.8, "mean_absolute_difference_in_changes_between_members_as_percent_of_their_mean_size": 3.3}}}]}